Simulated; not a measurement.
{"formula": "Ca2MgPt2", "space_group": "Immm", "property": "orbital make-up of the electronic states", "method": {"name": "r²SCAN, with Löwdin's projections of the states", "program": "our DFT code", "known_error": "In our tests on 61 crystals, our DFT code and VASP agreed within 0.05 eV on a centre and 1 point on a share nine times in ten, but another choice of orbitals often changes a share by 10 to 60% of itself, and typically moves a centre by 0.1 eV, or by 0.3 for an early metal's d and 0.7 for a metal's p."}, "notes": ["Our DFT code projects the states on free atoms' orbitals, made orthogonal by Löwdin's method, and our own script averages over energy, so counts and shares are approximate.", "A shell's centre is the mean energy of the middle 80% of its filled states, over all its element's atoms, and its marks are the means around their 10% and 90% points. Its count includes its share of the bonds, so a formally empty shell has one too.", "Energies are from the Fermi level, and states are counted down to −12 eV. A shell may have gaps between its marks, so its centre is a mean and needn't be a level. Weight in a distant band can pull a mark far out, and the centre too.", "Densities of states are of both spins, and are converged to about 5%, except beside narrow peaks and in dips. Those at the Fermi level are averaged over about 0.1 eV, so beside a steep edge they take in its tail.", "The empty d shell of Ca is projected on for the shares, and not for the counts.", "The d shell of Ca is wide enough to take in part of the neighbours' states, so its weight at the Fermi level can be too high.", "These states are calculated without spin–orbit coupling, which would split Pt 5d."], "caution": "Some of these results are doubtful; see the notes after them.", "values": {"filled_shells": {"Pt 5d": {"electrons_per_atom": 9.4, "centre_eV": -3.18, "lower_mark_eV": -4.2, "upper_mark_eV": -2.0}}, "states_at_the_fermi_level_per_eV_per_atom": 0.41, "mean_states_per_eV_per_atom_in_ranges_from_the_fermi_level": {"−1.5 to 0 eV": 0.33, "−0.3 to 0 eV": 0.38, "0 to 0.3 eV": 0.39, "0 to 1.5 eV": 0.5}, "shares_at_the_fermi_level_percent": {"Ca 3d": 33, "Pt 5d": 14, "the rest": 54}, "states_at_the_fermi_level_per_eV_per_atom_of_its_element": {"Ca 3d": 0.34, "Pt 5d": 0.14}}, "structure": {"cell": {"a": 4.303, "b": 5.826, "c": 8.768}, "sites": [["Ca", "4i", 0, 0, 0.2999], ["Mg", "2b", 0, 0.5, 0.5], ["Pt", "4g", 0, 0.2678, 0]], "relaxed_in": "r²SCAN", "starting_structure": "a calculated one from the Materials Project"}, "ground_state": {"method": "r²SCAN", "program": "our DFT code", "energy_above_hull_meV_per_atom": 0, "magnetic_order": "none"}, "notes_on_the_results": {"notes": ["Within 1.5 eV of the Fermi level the density of states, per eV and atom and averaged over about 0.1 eV, is highest (0.85) at the upper end of that range. Within 1.5 eV of the Fermi level it is lowest (0.30) at −0.75 eV.", "The rest of the states lies in shells that aren't named, such as most elements' outer s, or in no orbital, as between the atoms. At the Fermi level it is so large that the named shells are a poor description. Most metals' empty p shells aren't projected on, so their neighbours' counts and shares take in part of that weight."]}, "run_times": {"this_property": ["Our DFT code, r²SCAN single point with density of states, 2 runs (5 atoms, 10×10×10 k-mesh, 19×19×19 k-mesh for the density of states): 25 to 27 s each on 16 vCPUs (AMD EPYC).", "Of these, the runs added for the analysis of the shells used 7.2 vCPU-minutes.", "Of these, the runs added for the analysis of the Fermi level used 6.7 vCPU-minutes."]}}